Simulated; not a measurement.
{"property": "formation energy and charge levels of a defect in a 2D semiconductor or insulator", "host": "monolayer h-BN (honeycomb)", "formula": "BN", "defect": "vanadium (V) on a site of B beside a vacancy on a site of N", "symbol": "V_B–v_N", "series": ["Atoms on a site of B, beside a vacancy on a site of N, in monolayer h-BN, with what is put in changing", "Monolayers with V on the site of a cation beside a vacancy on the site of an anion, with the host changing"], "method": "Plane-wave PAW DFT in our DFT code, on a free-standing monolayer that repeats only in its plane, with no symmetry and no vibrations. r²SCAN+rVV10 made 78 rough relaxations in a cell of 50 sites at one k-point, from different sites, remade bonds, random moves and net spins, and from the lowest neutral shapes among 120 relaxations in a learned potential. The search had no starts from the learned potential PET-MAD. In 3,051 other cases its starts gave a neutral form over 0.1 eV (4% of a typical gap) below the other first starts' in 1.0%, and such a form of another defect in 2.4%. That test covered only neutral states. r²SCAN+rVV10 relaxed the lowest few at each charge in the main cell of 162 sites at Γ, and HSE06, which has no dispersion here, relaxed the lowest few of those, and each charge's shape at the next. r²SCAN+rVV10 also tried HSE06's lowest. rev-vdW-DF2 relaxed only r²SCAN+rVV10's lowest, or failing that HSE06's. Each of these three functionals has its own lattice, which is held. Forces were brought under 0.025 eV/Å. The charges from −2 to +2 were tried. The screened hybrid is a single point on HSE06's structure. It is r²SCAN with a share of exact exchange that follows the sheet's calculated screening, from 18% at short range to 100% at long range. Spin–orbit coupling is only in the values that name it, which are single points with any moment along the normal. Each listed charge's lowest state in the main cell was tested by our DFT code's search for lower electronic states. A charged cell is corrected to a lone defect by our own form of the dielectric-slab correction (after Komsa and others, Phys. Rev. X 4, 031044), with r²SCAN+rVV10's static polarisabilities and the far atoms' potentials.", "lab_check_and_known_error": "This kind missed its lab check for levels, sites and ionisation energies, and passed it for the type of doping. The levels were measured by tunnelling in Mo and W dichalcogenides on substrates, while these sheets are free, and are themselves uncertain by 0.1 to 0.35 eV. With spin–orbit shifts added, HSE06's one-electron levels missed 21 measured depths by 0.30 eV on average (14% of the gap, against a mark of 10%), mostly by being shallower, and ordered 87% of clearly different pairs rightly. Its charge transition levels missed 12 by 0.29 eV (15%), the screened hybrid's by 0.27 (14%), and both ordered only 55% rightly. HSE06 had the measured type of doping in 24 of 26 cases, and the site, shape or spin in 10 of 14, some of them measured on thicker crystals, and two hosts' ionisation energies missed by 3% on average. Before doubtful measurements were set aside those were 25 of 29, 10 of 15 and, for three hosts, 6%. No formation energy was checked against a measurement. In r²SCAN+rVV10, and mostly in Mo and W dichalcogenides, a cell about twice as large moved formation energies and levels by 0.02 eV on average (under 1% of the mean energy or gap), though a shallow carrier's can move by 0.2. In that functional VASP repeated 49 formation energies to 0.02 eV on average (0.7% of their mean size), and 99 levels to under 0.01 eV (0.3% of the gap). In 59 cases from across this kind, a search with three times the starts found an HSE06 state that was over 0.1 eV lower (4% of a typical gap) at 10 of 195 charges, by up to 0.85 eV, though at none in a Mo or W dichalcogenide.", "definitions": "A defect counts as named while its guests stay near their sites and no other atom leaves its own by most of a bond. Other defects of the same atoms, such as swaps, weren't searched in full. Charge transition levels are thermodynamic, between the lowest shapes and spins found at each charge, and include the weakly screened energy of charging a sheet in vacuum. Of the band gaps, only the screened hybrid's and G₀W₀'s have that energy too, so a level just beyond another method's edge (a negative depth) can be inside a free sheet's gap. The screened hybrid's depths can be a few tenths of an eV too large, as its gap is mostly wider than G₀W₀'s and lacks spin–orbit coupling. A substrate or a dielectric would narrow the gap, and make donors and acceptors shallower. A carrier spreads over the cell if its mean weight on the outer half of the atoms is over 60% of that on all. A charge that is only such a carrier isn't counted, and a method that doesn't hold a charge has no value for its levels. A defect that is positive at mid-gap acts as a donor, and one that is negative as an acceptor, while a neutral one may still be a deep trap. There two charges are given where a level lies within 0.1 eV, and a neutral defect's spread carrier counts as given up. The screening length is 2π times the in-plane polarisability. One-electron levels are Kohn–Sham eigenvalues above that method's valence band, aligned by the far atoms with no charge correction. They're among the ten bands on either side of the last filled one, less those that spread over the cell. Without spin or spin–orbit coupling each holds two electrons. HSE06's solid reservoirs have r²SCAN+rVV10's cells, which are scaled to its own minimum unless they hold layers, chains or molecules. In a limit that is rich in one of the host's elements, the monolayer sets the other's, and no further compound is considered. A method in which the monolayer is unstable against its elements has no such limits. Heights count from the bent sheet, and nearest atoms are in Å from the defect's middle, with z along the normal. Moments are Hirshfeld's. A small v is a vacancy.", "notes": ["The bottom of this sheet's conduction band is a weakly bound state near the vacuum level, so depths from it are less sure.", "HSE06 suits metals poorly, so its formation energies that rest on metallic vanadium are less sure, though the levels don't rest on that. In HSE06, r²SCAN+rVV10 and rev-vdW-DF2 that metal has a cohesion of about 3.5, 4.9 and 5.6 eV an atom.", "V_B–v_N(-1) bends or strains the whole cell, so its energy depends on the cell's size.", "In HSE06 the level to the charge +2 lies well inside the valence band, and isn't listed.", "In HSE06 the level to the charge -2 lies well inside the conduction band, and isn't listed."], "host_values": {"lattice_constants_Å": {"HSE06": [2.495], "r²SCAN+rVV10": [2.499], "rev-vdW-DF2": [2.509]}, "bonds_in_HSE06_Å": {"B–N": [1.44]}, "band_gap_eV": {"HSE06": 5.67, "screened hybrid": 7.72, "r²SCAN+rVV10": 5.21, "rev-vdW-DF2": 4.36, "r²SCAN+rVV10 with spin–orbit coupling": 5.21, "G₀W₀ from r²SCAN, on HSE06's structure": 7.34}, "valence_band_from_the_vacuum_eV": {"HSE06": -6.57, "screened hybrid": -7.85, "r²SCAN+rVV10": -6.04, "rev-vdW-DF2": -5.97, "r²SCAN+rVV10 with spin–orbit coupling": -6.04}, "static_screening_length_in_r²SCAN+rVV10_Å": 8.6, "formation_energy_eV_per_formula_unit": {"HSE06": -2.67, "r²SCAN+rVV10": -2.69, "rev-vdW-DF2": -2.55}}, "formation_energy_when_neutral_eV": {"caution": "Some of these results are doubtful; see the notes after them.", "from non-magnetic bcc V, α-B and N₂ gas": {"HSE06": 7.98, "r²SCAN+rVV10": 8.71, "rev-vdW-DF2": 8.94}, "on the two limits": "They are lower bounds, since a guest's own compounds with the host's elements may form first, which can raise them by several eV.", "B-rich, with V from non-magnetic bcc V": {"HSE06": 5.32, "r²SCAN+rVV10": 6.02, "rev-vdW-DF2": 6.4}, "N-rich, with V from non-magnetic bcc V": {"HSE06": 5.32, "r²SCAN+rVV10": 6.02, "rev-vdW-DF2": 6.4}, "notes_on_the_results": {"caution": ["The defect bends or strains the whole cell, so its energies depend on the cell's size, and a substrate would change them."]}}, "energy_to_part_it_into_its_two_neutral_defects_eV": {"HSE06": 3.89, "r²SCAN+rVV10": 3.72, "rev-vdW-DF2": 3.57}, "charge_with_the_Fermi_level_at_mid_gap": {"HSE06": "0", "screened hybrid": "0", "r²SCAN+rVV10": "0", "rev-vdW-DF2": "0"}, "charges_stable_within_the_gap": {"HSE06": [1, 0, -1], "screened hybrid": [1, 0, -1]}, "charge_transition_levels": [{"transition": "(+1/0)", "from_the_vacuum_eV": {"HSE06": -5.28, "screened hybrid": -5.45, "r²SCAN+rVV10": -5.21, "rev-vdW-DF2": -5.24, "r²SCAN+rVV10 with spin–orbit coupling": -5.21}, "above_the_valence_band_eV": {"HSE06": 1.29, "screened hybrid": 2.4, "r²SCAN+rVV10": 0.83, "rev-vdW-DF2": 0.73, "r²SCAN+rVV10 with spin–orbit coupling": 0.83}, "below_the_conduction_band_eV": {"HSE06": 4.38, "screened hybrid": 5.32, "r²SCAN+rVV10": 4.37, "rev-vdW-DF2": 3.63, "r²SCAN+rVV10 with spin–orbit coupling": 4.37}}, {"transition": "(0/-1)", "from_the_vacuum_eV": {"HSE06": -1.98, "screened hybrid": -2.0, "r²SCAN+rVV10": -2.0, "rev-vdW-DF2": -2.36, "r²SCAN+rVV10 with spin–orbit coupling": -2.0}, "above_the_valence_band_eV": {"HSE06": 4.59, "screened hybrid": 5.85, "r²SCAN+rVV10": 4.04, "rev-vdW-DF2": 3.61, "r²SCAN+rVV10 with spin–orbit coupling": 4.04}, "below_the_conduction_band_eV": {"HSE06": 1.08, "screened hybrid": 1.87, "r²SCAN+rVV10": 1.16, "rev-vdW-DF2": 0.75, "r²SCAN+rVV10 with spin–orbit coupling": 1.16}}], "agreement_of_the_methods": "HSE06, r²SCAN+rVV10 and rev-vdW-DF2 agree on the sign of the formation energy from the elements, and span 0.96 eV, or 11% of the largest. HSE06, screened hybrid, r²SCAN+rVV10 and rev-vdW-DF2 agree on its charge at mid-gap. From the vacuum, the 4 functionals' (+1/0) levels span 0.24 eV, or 4% of HSE06's gap. From the vacuum, the 4 functionals' (0/-1) levels span 0.38 eV, or 7% of HSE06's gap.", "states": [{"charge": 1, "method": "HSE06", "net_spin_μB": 2, "structure": "One V lies 0.85 Å along the normal and 0.31 Å sideways from a site of B, with 2 N at 1.83 Å and 4 B at 2.44 (×2) and 2.69 (×2) Å. A site of N is empty, and around it B–B is 2.39 Å, against 2.50 Å in the perfect sheet. The two sites are 1.44 Å apart. The sheet bends by 0.4 Å across the cell.", "largest_moments_μB": ["V 1.85"], "Bader_charges_e": ["V +1.57"], "one_electron_levels_in_the_gap_eV": {"HSE06": ["2.31: up, empty, 80% on V, 12% on N, 8% on B", "3.12: up, empty, 72% on V, 14% on B, 14% on N", "3.25: up, empty, 46% on V, 28% on B, 27% on N", "3.50: up, empty, 49% on B, 33% on V, 19% on N", "5.08: up, empty, 43% on B, 31% on V, 26% on N", "3.11: down, empty, 44% on V, 39% on B, 17% on N", "3.24: down, empty, 42% on B, 40% on V, 18% on N", "3.29: down, empty, 78% on V, 12% on B, 10% on N", "3.91: down, empty, 71% on V, 16% on B, 13% on N", "4.22: down, empty, 64% on V, 20% on B, 16% on N", "4.26: down, empty, 66% on V, 20% on N, 15% on B", "5.59: down, empty, 46% on B, 35% on N, 19% on V"], "r²SCAN+rVV10 with spin–orbit coupling": ["0.11: filled", "1.18: empty", "2.19 (×2): empty", "2.22: empty", "2.30 (×2): empty", "2.72: empty", "2.78: empty", "3.29: empty", "3.46: empty", "4.55: empty", "4.91: empty", "4.97 (×2): empty", "5.04: empty", "5.09 (×2): empty", "5.13: empty"]}, "charge_correction_eV": 0.92, "nearest_atoms": ["V 0.00 -0.27 1.16", "B -1.19 1.62 0.20", "B 1.20 1.62 0.20", "N -1.31 -1.34 0.48", "N 1.31 -1.34 0.49", "N -2.41 0.86 0.22", "N 2.42 0.86 0.23", "N -1.23 3.03 0.09", "N 1.23 3.03 0.10", "B -2.51 -0.61 0.25", "B 2.51 -0.61 0.26", "B 1.26 -2.78 0.36", "B -1.26 -2.78 0.36", "N 0.00 -3.48 0.36", "B 0.00 3.78 0.06"]}, {"charge": 0, "method": "HSE06", "net_spin_μB": 3, "structure": "One V lies 0.91 Å along the normal and 0.43 Å sideways from a site of B, with 2 N at 1.91 Å and 4 B at 2.35 (×2) and 2.73 (×2) Å. A site of N is empty, and around it B–B is 2.41 Å, against 2.50 Å in the perfect sheet. The two sites are 1.44 Å apart. The sheet bends by 0.5 Å across the cell.", "largest_moments_μB": ["V 2.56", "B 0.10", "B 0.10"], "Bader_charges_e": ["V +1.31"], "one_electron_levels_in_the_gap_eV": {"HSE06": ["1.06: up, filled, 82% on V, 10% on N, 9% on B", "1.39: up, filled, 51% on V, 26% on N, 23% on B", "1.55: up, filled, 76% on V, 17% on N, 7% on B", "4.20: up, empty, 42% on B, 40% on V, 18% on N", "4.83: up, empty, 48% on V, 32% on B, 20% on N", "5.09: up, empty, 63% on V, 23% on B, 14% on N", "4.40: down, empty, 63% on B, 19% on N, 18% on V", "4.60: down, empty, 54% on B, 29% on V, 17% on N", "5.38: down, empty, 54% on V, 23% on B, 23% on N"], "r²SCAN+rVV10 with spin–orbit coupling": ["1.38: filled", "1.44: filled", "1.93: filled", "3.36: empty", "3.58: empty", "3.63: empty", "3.88: empty", "3.95: empty", "4.65: empty", "4.83: empty", "4.92: empty", "5.15: empty"]}, "nearest_atoms": ["V 0.00 -0.20 1.36", "B -1.20 1.55 0.36", "B 1.20 1.55 0.36", "N -1.35 -1.37 0.68", "N 1.35 -1.37 0.69", "N 2.46 0.82 0.35", "N -2.45 0.82 0.34", "N -1.23 2.97 0.21", "N 1.24 2.97 0.22", "B -1.26 -2.77 0.49", "B 1.27 -2.77 0.50", "B -2.52 -0.65 0.41", "B 2.52 -0.65 0.42", "B 0.00 3.71 0.18", "N 0.00 -3.50 0.48"]}, {"charge": -1, "method": "HSE06", "net_spin_μB": 2, "structure": "One V lies 0.90 Å along the normal and 0.52 Å sideways from a site of B, with 2 N at 1.98 Å and 4 B at 2.21 (×2) and 2.81 (×2) Å. A site of N is empty, and around it B–B is 2.62 Å, against 2.50 Å in the perfect sheet. The two sites are 1.44 Å apart. The sheet bends by 0.8 Å across the cell.", "largest_moments_μB": ["V 2.04"], "Bader_charges_e": ["V +1.25"], "one_electron_levels_in_the_gap_eV": {"HSE06": ["0.10 (×2): up, filled, 84% on N, 14% on B", "0.50: up, filled, 79% on N, 12% on B, 9% on V", "0.73: up, filled, 78% on N, 16% on B, 6% on V", "1.08: up, filled, 59% on B, 23% on V, 19% on N", "2.57: up, filled, 84% on V, 9% on B, 7% on N", "2.73: up, filled, 49% on V, 35% on B, 16% on N", "2.92: up, filled, 80% on V, 11% on N, 9% on B", "5.21: up, empty, 45% on V, 38% on B, 17% on N", "0.11 (×2): down, filled, 84% on N, 14% on B", "0.63: down, filled, 84% on N, 13% on B", "0.79: down, filled, 80% on N, 16% on B", "1.08: down, filled, 63% on B, 21% on N, 17% on V", "3.38: down, filled, 53% on B, 31% on V, 16% on N", "5.49: down, empty, 57% on B, 27% on N, 16% on V"], "r²SCAN+rVV10 with spin–orbit coupling": ["0.10 (×4): filled", "0.44: filled", "0.51: filled", "0.64: filled", "0.69: filled", "0.83: filled", "0.90: filled", "2.65: filled", "2.86: filled", "3.30 (×2): filled", "4.45: empty", "4.79: empty", "4.98: empty"]}, "charge_correction_eV": 0.89, "nearest_atoms": ["V 0.00 -0.13 1.53", "B 1.31 1.44 0.71", "B -1.32 1.45 0.75", "N 1.38 -1.35 0.80", "N -1.38 -1.35 0.81", "N 1.27 2.90 0.51", "B 1.28 -2.75 0.59", "B -1.28 -2.75 0.59", "N -1.27 2.91 0.53", "B 2.57 -0.66 0.51", "B -2.57 -0.66 0.51", "N 2.58 0.79 0.46", "N -2.58 0.80 0.46", "B 0.00 3.61 0.49", "N 0.00 -3.48 0.57"], "next_states_found": [{"higher_by_eV": {"HSE06": 0.21}, "net_spin_μB": 4, "structure": "One V lies 0.98 Å along the normal and 0.49 Å sideways from a site of B, with 2 N at 1.96 Å and 4 B at 2.26 (×2), 2.75 and 2.78 Å. A site of N is empty, and around it B–B is 2.32 Å, against 2.50 Å in the perfect sheet. The two sites are 1.44 Å apart. The sheet bends by 0.5 Å across the cell."}]}], "lowest_neutral_shapes_of_the_search": [{"method": "r²SCAN+rVV10, roughly, in the small cell", "above_the_lowest_eV": 0.0, "net_spin_μB": 3, "structure": "One V lies 0.86 Å along the normal and 0.42 Å sideways from a site of B, with 2 N at 1.90 Å and 4 B at 2.32 (×2) and 2.72 (×2) Å. A site of N is empty, and around it B–B is 2.42 Å, against 2.50 Å in the perfect sheet. The two sites are 1.44 Å apart. The sheet bends by 0.3 Å across the cell."}, {"method": "r²SCAN+rVV10, roughly, in the small cell", "above_the_lowest_eV": 2.19, "net_spin_μB": 5, "structure": "One V lies 0.71 Å along the normal and 0.56 Å sideways from a site of B, with 2 N at 1.94 Å and 4 B at 2.28, 2.30, 2.73 and 2.77 Å. A site of N is empty, and around it B–B is 2.91 Å, against 2.50 Å in the perfect sheet. The two sites are 1.45 Å apart. The sheet bends by 0.4 Å across the cell."}], "run_times": ["r²SCAN+rVV10 single point in our DFT code (50 atoms): 9 s on 4 vCPUs (AMD EPYC).", "r²SCAN+rVV10 rough relaxations of the search, up to eight in turn, in our DFT code, 17 runs (49 atoms): 95 to 5,712 s each on 4 vCPUs (AMD EPYC 9755).", "relaxations with a learned potential, and not DFT (49 atoms): 9 s on one shared H100.", "r²SCAN+rVV10 single point in our DFT code, 5 runs (161 to 162 atoms): 28 to 185 s each on 16 vCPUs (AMD EPYC, AMD EPYC 9755, Intel Xeon 6975P-C).", "r²SCAN+rVV10 relaxation in our DFT code, 8 runs (161 atoms): 271 to 3,236 s each on 16 vCPUs (AMD EPYC 9755, Intel Xeon 6975P-C).", "HSE06 single point in our DFT code (162 atoms): 16 s on one H200.", "HSE06 relaxation in our DFT code, 12 runs (161 atoms): 20 to 420 s each on one H100.", "HSE06 search for a lower electronic state in our DFT code, 5 runs (161 atoms): 41 to 138 s each on one H100.", "screened hybrid single point in our DFT code (162 atoms): 33 s on one H200.", "screened hybrid single point with a search for a lower electronic state in our DFT code, 5 runs (161 atoms): 98 to 244 s each on one H100.", "rev-vdW-DF2 single point in our DFT code (162 atoms): 27 s on 16 vCPUs (AMD EPYC).", "rev-vdW-DF2 relaxation with a search for a lower electronic state in our DFT code, 5 runs (161 atoms): 224 to 2,726 s each on 16 vCPUs (AMD EPYC 9755, Intel Xeon 6975P-C).", "r²SCAN+rVV10 search for a lower electronic state in our DFT code, 3 runs (161 atoms): 294 to 546 s each on 16 vCPUs (AMD EPYC 9755, Intel Xeon 6975P-C).", "r²SCAN+rVV10 spin–orbit single point in our DFT code (162 atoms): 14 s on one H200.", "r²SCAN+rVV10 spin–orbit single point with a search for a lower electronic state in our DFT code, 3 runs (161 atoms): 25 to 46 s each on one H100."]}